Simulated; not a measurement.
{"formula": "BiMg2O2(AsO4)", "space_group": "Cmcm", "property": "relaxed structure and formation energy", "method": {"name": "r²SCAN", "program": "dft", "known_error": "On oxides and halides in our tests, it missed measured formation enthalpies by 0.07 eV per atom and volumes by 1% on average. Its competing phases and elements may have used one too. Put on one zero, their energies agreed within 0.13 meV per atom in nine of ten, but about one magnetic run in fifty ended in another state."}, "notes": ["A learned potential took the relaxation's first steps, and DFT finished it. No distortion of lower symmetry was looked for, except any that an order of spins or orbitals brings, so the crystal may be unstable against one.", "The values with spin–orbit coupling rest on a further run, with no atom moved. All the others leave it out. In our tests on four compounds of Pb, formation energies lay 0.12 eV per atom below measured enthalpies on average without the coupling, and 0.03 below with it.", "The hull is built from a list of measured and predicted phases of these elements, in the same method. Most of those were relaxed by a learned potential and then loosely by DFT, which in a few left the potential's cell as it was.", "Without spin–orbit coupling, which lowers free atoms of Tl, Pb, Bi and Po, the cohesive energy is too high.", "A label such as O1 counts that element's sites, in the structure's order.", "Our list of phases has no other structure of this formula, so none was compared.", "With spin–orbit coupling a gap in r²SCAN is usually too narrow, so it needn't be nearer the real one than the gap without."], "structure": {"cell": {"a": 7.895, "b": 12.276, "c": 5.4}, "sites": [["Bi", "4c", 0, 0.093, 0.25], ["Mg", "8g", 0.1951, 0.4081, 0.25], ["As", "4c", 0, 0.6982, 0.25], ["O", "8e", 0.1696, 0, 0], ["O", "8f", 0, 0.3825, 0.0051], ["O", "8g", 0.1759, 0.7729, 0.25]], "relaxed_in": "r²SCAN", "before_relaxation": {"source": "a calculated one from the Materials Project", "space_group": "Cmcm", "cell": {"a": 8.01, "b": 12.483, "c": 5.468}, "sites": [["Bi", "4c", 0, 0.092, 0.25], ["Mg", "8g", 0.1961, 0.4076, 0.25], ["As", "4c", 0, 0.6979, 0.25], ["O", "8e", 0.1703, 0, 0], ["O", "8f", 0, 0.3828, 0.0071], ["O", "8g", 0.1771, 0.7723, 0.25]]}}, "values": {"formation_energy_eV_per_atom": -2.079, "energy_above_hull_meV_per_atom": 12, "cohesive_energy_eV_per_atom": 4.64, "band_gap_eV": 4.08, "gap_is_direct": true, "least_direct_gap_eV": 4.08, "density_g_per_cm3": 5.44, "volume_Å3_per_atom": 13.08, "magnetic_order": "none", "formation_energy_with_spin_orbit_eV_per_atom": -2.036, "band_gap_with_spin_orbit_eV": 3.68, "least_direct_gap_with_spin_orbit_eV": 3.68, "dimensions_of_bonding": 3, "is_polar": false, "nearest_neighbours_Å": {"As–O": 1.66, "Mg–O": 1.95, "Bi–O": 2.22}, "neighbours": {"Bi": "4 O at 2.22 Å [BiO₄, all to one side, with angles of 74, 75 and 118°]", "Mg": "5 O (1 at 1.95, 2 at 2.05 and 2 at 2.06 Å) [MgO₅ square pyramid]", "As": "4 O (2 at 1.66 and 2 at 1.70 Å) [AsO₄ tetrahedron]", "O1": "2 Mg at 2.06 Å and 2 Bi at 2.22 Å", "O2": "1 As at 1.70 Å and 2 Mg at 2.05 Å", "O3": "1 As at 1.66 Å and 1 Mg at 1.95 Å"}, "shortest_distances_of_other_pairs_Å": {"Mg–Mg": 3.08, "Bi–Mg": 3.31, "Bi–Bi": 3.54}, "lowest_mixture_of_other_formulas": [{"formula": "BiMgO(AsO4)", "space_group": "P-1", "share_of_atoms": 0.8, "formation_energy_eV_per_atom": -1.871, "structure_is_by_analogy": true}, {"formula": "MgO", "space_group": "Fm-3m", "share_of_atoms": 0.2, "formation_energy_eV_per_atom": -2.973, "structure_is_from": "the Materials Project"}], "energy_above_that_mixture_meV_per_atom": 12}, "notes_on_the_results": {"notes": ["Through its 4 O, Bi shares edges with 2 Bi and 2 Mg, and corners with 4 Mg. Through its 5 O, Mg shares edges with 1 Bi and 1 Mg, and corners with 2 Bi, 2 Mg (Mg–O–Mg 117°) and 3 As. Through its 4 O, As shares corners with 6 Mg.", "The formation energy is relative to rhombohedral Bi, hcp Mg, black As (not its usual form) and O₂ molecules.", "The relaxed crystal is itself among the listed phases, one from the Materials Project, and the Materials Project or the COD lists a sample in its space group.", "No moments survive from a start with parallel spins.", "The band gap is direct, at a point near k = (0.5, 0, 0). Here k is in the reciprocal axes of the conventional cell.", "Without spin–orbit coupling, a wide gap in r²SCAN of an oxide of Bi is typically within about 10% of the measured edge of absorption."]}, "run_times": {"relaxation_and_ground_state": ["r²SCAN single point, 3 runs (20 atoms): from 8 s (24 k-points) to 22 s (175 k-points) on 4 vCPUs (AMD EPYC), summing to 46 s.", "r²SCAN relaxation (20 atoms, 48 k-points, 5 steps): 9 s on 16 vCPUs (AMD EPYC).", "r²SCAN single point with band energies (20 atoms, 48 k-points, bands at 59 k-points): 8 s on 16 vCPUs (AMD EPYC).", "r²SCAN single point with band energies, 2 runs (20 atoms, 48 k-points): 14 s (bands at 11 k-points) and 16 s (bands at 28 k-points) on 4 vCPUs (AMD EPYC).", "r²SCAN+SOC single point with band energies, 2 runs (20 atoms, 24 k-points): 12 s (bands at 13 k-points) and 14 s (with a search for the band edges over many further k-points) on 16 vCPUs (AMD EPYC).", "Together these used 17 vCPU-minutes."]}}